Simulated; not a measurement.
{"step": "Co(Me-amd)2* → Co(Me-amd)* + Me-amd*", "covered_by": "H*, 16 in the cell, or 10.2 a nm²", "abbreviations": {"Me-amd": "N,N'-dimethylacetamidinate, C4H9N2"}, "face": "CoSi(100)", "about": "Part of a network of reactions for the thermal atomic layer deposition of CoSi on itself. The slab was cut from the crystal at rev-vdW-DF2's lattice (a = 4.419 Å), and is 7.5 Å thick, with its lowest 50% of atoms held and Co and Si outermost. In rev-vdW-DF2 it had the lowest surface energy, by only 1 to 3%, of 29 endings of 6 low-index faces that aren't polar, each in its smallest cell, at chemical potentials midway between those of the film's equilibria with its two neighbouring solids. In rev-vdW-DF2's tests of this slab with Cl, CO and an adatom, a finer k-mesh than the energies' moved an energy of adsorption by up to 0.008 eV (0.5%), a wider cell (where the site was the same) by 0.005 eV (0.3%), and more held layers by 0.01 eV (0.7%), where the percentages are of those energies' mean size. The clean slab has no moment in rev-vdW-DF2, but r²SCAN+rVV10 has a magnetic state that is 20 meV an atom lower, which isn't used.", "method": "Plane-wave PAW DFT in our DFT code. rev-vdW-DF2 made the structures and vibrations, from starts that learned potentials proposed, and r²SCAN+rVV10, optB88-vdW and RPBE are single points on those structures. optB88-vdW is close kin to rev-vdW-DF2, so their agreement shows little. RPBE has no dispersion, so it binds large fragments too weakly, to the slab and to each other. A star marks what is adsorbed. Energies are electronic, with no zero-point energy unless they say so. PET-MAD ran with D3 dispersion. The slab is Co64Si64, with its lowest 64 atoms held, in a cell of 1.56 nm² by 25 Å, with a dipole correction. Its k-mesh is 2×2 shifted for structures and 2×2 shifted for energies, which are extrapolated from a Gaussian smearing of 0.2 eV. Each energy had a search for lower electronic states. rev-vdW-DF2's also tested for a magnet, and the other methods have spin only where it found one. In a bond or a structure the slab's atoms are marked (s) and the layer's (l), and z is from the slab's highest atom under the layer alone. Atoms count as bonded within 1.22 times the sum of their covalent radii plus 0.1 Å, and hollows of different stacking aren't told apart. Wavenumbers are with the slab held still, so by the reduced mass the stretch of a bond to one of its atoms is too low, by up to about half where that atom is much the lighter. The layer is held still too, so the stretch of a heavy atom's bond to one of its light atoms can be several times too low. The layer's copies are spectators, and whatever the equation names is added to them. Every structure has that same count, which stay whole on the slab but are arranged anew, and its energy is taken against the layer alone, as its own search arranged it, which needn't be the lowest way. What is added can squeeze the spectators into the rest of a small cell, which can cost more than on a wide face at this coverage. Only a metal atom that is added, bare or in a complex, may bond to spectators, and not if one of its ligands is their like. Any other bond to one counts as another species, and so as another step. Whether such a layer would form, or last at a process's temperature, isn't tested here. Each reactant and product is at its lowest found, in a cell of its own with the whole layer. But Co(Me-amd)2* was sought by landing the free molecule, so a lower form may lie behind a barrier. A path may pass through such a form, and the values still count from the given one.", "the_layer_alone_in_rev-vdW-DF2": {"copies_by_their_bonds": {"H to 1 Co": 8, "H to 1 Co and 1 Si": 8}}, "search": "The learned potential PET-MAD began 64 scans, tried tops in 192 further arrangements of the spectators, and refined the lowest. A further search put DFT's top on the clean face among the spectators. DFT tried only the lowest few paths, and a lower one may exist. Moves between sites, of the spectators too, are taken to be faster than the step.", "known_errors": ["Against 15 barriers of small molecules on Ru, Rh, Ir and NiAl, derived from measurements (three are those of functionals that match molecular beams, one of them RPBE), the mean absolute error was 0.41 eV (46% of the mean size) in rev-vdW-DF2, 0.50 (55%) in r²SCAN+rVV10, 0.35 (39%) in optB88-vdW and 0.16 (18%) in RPBE. On average rev-vdW-DF2 put the 7 from the gas 0.56 eV (77%) too low, the 5 splittings on the surface 0.29 eV (31%) too low and the 3 recombinations 0.28 eV (22%) too high. In rev-vdW-DF2, 29 differences between them of over 0.2 eV (0.87 on average) were 58% off, and 86% had the right sign. So rev-vdW-DF2 missed our pass mark (0.2 eV and 25%, with differences under 50% off and 85% right in sign). RPBE met it. Trends between faces are barely tested. No measured case had a halogen, a precursor or a large ligand, or was on Mo or a silicide.", "In all 26 whole reactions that were checked against tabulated enthalpies (of metal halides, carbonyls and RuO₄), all four methods put the way from the gaseous precursor to the film too far uphill, by a mean 1.6 to 1.9 eV a molecule (47% to 57% of the mean size). Their spread doesn't show this error, and how it's shared among the steps is unknown.", "That check is of clean faces. Among spectators only two values were checked, water's binding among O on Ru and CO's barrier to burning among O on Rh (with 0.44 of a layer, against the measured 0.5), and the mean absolute error was 0.18 eV (20% of the mean size) in rev-vdW-DF2, 0.33 (37%) in r²SCAN+rVV10, 0.18 (21%) in optB88-vdW and 0.27 (30%) in RPBE. These are too few for a pass.", "A lower arrangement may exist. A fragment that is no step's reactant has seldom had such a start.", "Of 161 random states and tops on covered faces, a search twice as long from another seed found one lower by over 0.1 eV for 29 (18%), by 1.12 eV at most, and only a higher one for 25. It found one for 1 of the 2 that had none.", "In 14 random cases with no spin in the narrower cells, VASP's r²SCAN+rVV10 gave the saddles' heights over their two ends within 0.008 eV of this program's on average (1.0% of their mean size), and 0.04 eV at worst."], "outcome": "On the lowest proposed path DFT found no saddle, and its products relaxed straight back to the reactants. The path may rise further, so the barrier is a lower bound for it. The top is no stationary point: DFT relaxed it with its reacting coordinates held where PET-MAD's path was highest, and with springs on any other bond within the adsorbate that was about to part.", "top_above_the_reactants_eV": {"covered": {"rev-vdW-DF2": 0.99, "optB88-vdW": 0.94, "RPBE": 0.44}}, "top_above_the_free_molecule_eV": {"covered": {"rev-vdW-DF2": -2.64, "optB88-vdW": -2.62, "RPBE": -0.28, "range": "2.36 eV, 128% of their mean size (0.02 eV without RPBE)", "signs": "agree"}, "clean": {"rev-vdW-DF2": -3.29, "optB88-vdW": -3.32, "RPBE": -0.67}}, "entrance": "PET-MAD pressed the molecule through the layer onto the slab and lifted it off in several ways, and DFT relaxed only the highest point of the lowest one or two, with the height of its centre held and springs that keep its bonds from stretching far, which can raise it. A point whose layer then moved by over 0.8 Å is passed over, so the easiest way in may be lower. It lay 3.2 Å from the slab, and at -1.09 eV against the free molecule in rev-vdW-DF2. So no clear barrier over the gas was seen, but the potential may hide one further in. The layer moved by up to 0.8 Å in that relaxation, so a point further in may lie higher.", "rates": {"about": "By transition-state theory, at kT/h over the highest in free energy of the top and the two sides, with no tunnelling, diffusion or count of equivalent paths. Where two fragments meet, a constant is per site, and is to be multiplied by both coverages. The adsorbate's atoms vibrate harmonically on a rigid slab, with imaginary modes and those under 50 cm⁻¹ raised to that, which understates the entropy of what is loosely bound. They leave out the layer's own vibrations and the entropy of its arrangements. The products apart have no energy here, so no rise to them is counted.", "°C": [200, 300, 400], "forward": {"rev-vdW-DF2_zero_point_change_to_the_top_eV": -0.02, "rev-vdW-DF2_prefactor_over_the_top_at_300_°C_per_s": "2.2e+13", "log10_rate_constant_per_s": {"rev-vdW-DF2": [3.0, 4.8, 6.1], "r²SCAN+rVV10": [0.3, 2.6, 4.2], "optB88-vdW": [3.5, 5.3, 6.5], "RPBE": [8.9, 9.7, 10.3], "range": [8.6, 7.1, 6.1], "range_without_RPBE": [3.2, 2.7, 2.3]}}, "from_the_gas": {"about": "Of an ideal gas that is trapped at every collision, and then either leaves or takes this step, on 15 sites a nm². It assumes a free way to where the path begins, which may be a ready hole in the layer, so the real chance may be orders of magnitude lower.", "collisions_per_site_and_s_at_10_Pa": [5300.0, 4800.0, 4500.0], "log10_chance_per_collision_if_the_way_in_is_free": {"rev-vdW-DF2": [0.0, 0.0, 0.0], "optB88-vdW": [0.0, 0.0, 0.0], "RPBE": [-8.4, -8.7, -8.9], "range": [8.4, 8.7, 8.9], "range_without_RPBE": [0.0, 0.0, 0.0]}}}, "in_rev-vdW-DF2": {"apart": {"Co(Me-amd)2*": "Co to 2 Co and 2 Si; N to 1 Co (×2); N to 1 Si"}, "along_the_path": {"before": {"eV_against_the_top_on_the_structures_mesh": -0.97, "parting_Co1–N27_Å": 1.96, "bonded": "Co to 2 Co and 2 Si; N to 1 Co (×2); N to 1 Si"}, "top": {"eV_against_the_top_on_the_structures_mesh": 0.0, "parting_Co1–N27_Å": 3.55, "bonded": "Co to 2 Co and 2 Si; N to 1 Co (×2); N to 1 Si"}}, "at_the_top": {"bonds_to_the_slab_Å": {"Co1–Si(s)": [2.23, 2.24], "Co1–Co(s)": [2.27, 2.59], "N6–Co(s)": [2.01], "N21–Si(s)": [1.84], "N27–Co(s)": [2.01]}, "own_bonds_Å": {"C2–N6": 1.46, "N6–C7": 1.34, "C7–C8": 1.51, "Co1–N12": 1.88, "C7–N12": 1.34, "N12–C13": 1.46, "C17–N21": 1.46, "N21–C22": 1.36, "C22–C23": 1.51, "C22–N27": 1.32, "N27–C28": 1.46}, "bader_charge_e": -0.99, "bader_charges_e": {"Co1": 0.1, "C2": 0.31, "N6": -1.07, "C7": 1.0, "C8": 0.01, "N12": -1.13, "C13": 0.34, "C17": 0.32, "N21": -1.39, "C22": 1.02, "C23": 0.02, "N27": -1.11, "C28": 0.34}, "work_function_eV": {"the_layer_alone": 4.95, "with_it": 3.47}, "moment_of_the_cell_μB": 2.19, "wavenumbers_cm-1": "54 59 72 74 84 92 99 109 116 129 132 146 162 176 187 204 214 227 237 239 258 270 303 307 320 360 390 411 453 526 530 551 562 625 639 810 821 961 970 1001 1004 1020 1032 1069 1075 1075 1091 1097 1111 1122 1136 1144 1170 1342 1346 1356 1362 1376 1385 1403 1407 1413 1416 1426 1428 1431 1443 1445 1445 1447 1450 1458 1468 1478 1529 2882 2894 2895 2903 2922 2940 2941 2945 2945 2969 2981 2986 3009 3012 3014 3021 3057 3064", "to_the_nearest_spectators_Å": ["N27–H(l) 2.08", "H5–H(l) 2.09", "H19–H(l) 2.66"]}}, "notes": ["Each method takes the free molecule at its own lowest spin, with 1 unpaired electron in rev-vdW-DF2, but 3 in r²SCAN+rVV10. On the surface they all began from rev-vdW-DF2's spin, so one that favours another may bind it too weakly, by up to several tenths of an eV.", "On the clean face, the reactants are still whole on both sides of the saddle, so it only changes how they're bound. ", "The two faces' tops are bound in unlike ways, so their difference includes a change of path."], "doubts": ["Some of these results are doubtful; see the notes after them."], "notes_on_the_results": {"doubts": ["Co(Me-amd)2* on the clean face has a moment, but r²SCAN+rVV10 would make the whole slab a magnet. So that method ran without spin, and its energy includes rev-vdW-DF2's change with spin, of -0.06 eV.", "The top has a moment, but r²SCAN+rVV10 would make the whole slab a magnet. So that method ran without spin, and its energy includes rev-vdW-DF2's change with spin, of -0.20 eV.", "The clean face's top has a moment, but r²SCAN+rVV10 would make the whole slab a magnet. So that method ran without spin, and its energy includes rev-vdW-DF2's change with spin, of -0.05 eV.", "Another path has a saddle in rev-vdW-DF2, at +0.88 eV from this top."]}, "run_times": ["a search for a fragment's layers with the learned potential PET-MAD (165 atoms): 6,448 s on 16 vCPUs (Intel Xeon).", "anneals by molecular dynamics, and relaxations with a learned potential, and not DFT (144 atoms): 47 s on one shared H100.", "relaxations with a learned potential, and not DFT (144 atoms): 1 s on one shared H100.", "rev-vdW-DF2 relaxation of a slab in our DFT code, 4 runs (144 atoms): 123 to 362 s each on 16 vCPUs (AMD EPYC, Intel Xeon).", "rev-vdW-DF2 single point on a slab in our DFT code, with a search for lower electronic states, 5 runs (144 to 175 atoms): 69 to 6,868 s each on 16 vCPUs (AMD EPYC, Intel Xeon).", "a search for a fragment's poses with the learned potential PET-MAD (159 atoms): 3,220 s on 16 vCPUs (AMD EPYC).", "a search for a step's saddles with the learned potential PET-MAD, 3 runs (159 to 175 atoms): 2,633 to 8,183 s each on 16 vCPUs (AMD EPYC, Intel Xeon).", "a search for a fragment's poses among spectators with the learned potential PET-MAD (175 atoms): 2,080 s on 16 vCPUs (AMD EPYC).", "rev-vdW-DF2 search for a saddle and its ends in our DFT code, with the learned potential PET-MAD choosing the steps (175 atoms): 19,970 s on 16 vCPUs (Intel Xeon).", "r²SCAN+rVV10 single point on a slab in our DFT code, with a search for lower electronic states, 2 runs (144 to 175 atoms): 339 to 362 s each on 16 vCPUs (Intel Xeon).", "optB88-vdW single point on a slab in our DFT code, with a search for lower electronic states, 2 runs (144 to 175 atoms): 48 to 1,215 s each on 16 vCPUs (AMD EPYC, Intel Xeon).", "RPBE single point on a slab in our DFT code, with a search for lower electronic states, 2 runs (144 to 175 atoms): 45 to 590 s each on 16 vCPUs (AMD EPYC, Intel Xeon).", "rev-vdW-DF2 force constants of an adsorbate by finite differences in our DFT code, 6 runs (175 atoms): 3,955 to 8,342 s each on 16 vCPUs (Intel Xeon)."]}